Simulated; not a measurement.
{"formula": "Ga2O3", "space_group": "Pbcn", "property": "point defect", "of": {"defect": "Zn on Ga's site"}, "method": {"name": "r²SCAN supercell at one k-point, searched from several starting structures in PBEsol, relaxed in VASP, given its energies by single points in our DFT code, corrected for its size, and set against HSE06's band edges", "program": "VASP 6.6.1 for the supercells' structures, with our DFT code for their energies, our DFT code for the band edges and the permittivity, and pydefect 0.10.1 for the correction", "known_error": "Twenty-four acceptors' levels were 0.26 eV from measured ones on average, and mostly too deep, and localised holes were up to 0.8 eV too deep; formation energies were 0.5 eV off for Schottky and Frenkel pairs, nearly all in halides, and a like calculation of neutral oxygen vacancies was 0.8 eV off. All those tests but the oxygen vacancies' had VASP's energies for the supercells, and not our DFT code's. The cells weren't relaxed again in our DFT code, which would usually change the energies only slightly."}, "notes": ["Charges from +3 to −1 were calculated, in a supercell of 80 atoms whose images lie 10.0 Å apart. There, at one mean-value k-point, away from Γ, VASP relaxed 16 defect structures with PBEsol, and then, with r²SCAN, the best at each charge that the defect held. A relaxation stops, often at its first step in the second functional, once it is predicted to gain under 4 meV more in the first or 8 meV in the second, and that gain is counted. One that runs out of steps may have up to 50 meV left. The size correction (after Kumagai and Oba) uses a static permittivity of 13.2 to 19.3 by axis.", "The remaining notes are on the crystal's structure and ground state.", "The gap in r²SCAN is typically 20 to 30% too narrow, by our tests."], "caution": "Some of these results are doubtful; see the notes after them.", "structure": {"cell": {"a": 7.351, "b": 4.996, "c": 5.11}, "sites": [["Ga", "8d", 0.1138, 0.2473, 0.0286], ["O", "4c", 0, 0.9525, 0.25], ["O", "8d", 0.1538, 0.3925, 0.3971]], "relaxed_in": "r²SCAN", "starting_structure": "a calculated one from the Materials Cloud three-dimensional crystals database, as copied in the data set Massive Atomic Diversity"}, "values": {"host_band_gap_eV": 4.3, "stable_charges": null, "transition_levels": [{"charges": "+2/+1", "above_valence_band_eV": null, "below_conduction_band_eV": null}, {"charges": "+1/0", "above_valence_band_eV": null, "below_conduction_band_eV": null}, {"charges": "0/-1", "above_valence_band_eV": 1.44, "below_conduction_band_eV": 2.85, "kind": "hole localised at the defect"}], "formation_energy_with_fermi_level_at_valence_band_top_eV": {"+2": null, "+1": null, "0": 2.52, "-1": 3.96}, "formation_energy_with_fermi_level_in_mid_gap_eV": 1.81, "growth_for_these_energies": {"favours_the_defect": "most", "chemical_potentials_from_elements_at_0_K_eV": {"Zn": -2.94, "Ga": -3.37}, "in_equilibrium_with": ["O₂ gas at 1000 K and 1 bar", "solid ZnGa₂O₄ from the Materials Project"]}, "unpaired_electrons": {"+2": null, "+1": 0, "0": 1, "-1": 0}}, "measured": ["Measured on Ga2O3 (β, C2/m): defect level above the valence band 0.79 eV (film, for Zn, deep acceptor, Zn on Ga site, Mg-Zn co-doped, optical absorption)."], "ground_state": {"method": "r²SCAN", "program": "our DFT code", "energy_above_hull_meV_per_atom": 77, "magnetic_order": "none"}, "notes_on_the_results": {"notes": ["Aligned by the mean electrostatic potential, HSE06's valence-band top lies 0.80 eV below r²SCAN's, and its conduction-band bottom 0.26 eV above r²SCAN's, whose gap is 3.24 eV with the supercell's settings. Unless it is said below, a deep level stays put while those edges move, so its depth changes by that edge's shift.", "The formation energies and levels are from single points in our DFT code with r²SCAN, at the same k-point, on the structures that VASP relaxed: the perfect cell's and the defect's at charges of +3, +2, +1, 0 and −1, and also as the trapped hole distorts it. The elements' energies are our DFT code's too, as the chemical potentials are. The structures, the spins, the orbitals that decide which states count and the relaxation that follows a capture are VASP's. So are r²SCAN's own gap and band edges above, and the energy by which the perfect crystal traps a carrier, which therefore compares only roughly with the energies here.", "At the level (0/−1) the hole is localised on and around one Zn (one with 6 O neighbours). Its energy is taken from the orbital that it empties, in the distorted cell with that orbital filled, since r²SCAN would spread it out, and moves with the valence-band top from r²SCAN to HSE06. In our tests holes that spread this far over their neighbours came out 0.2 to 0.3 eV too deep in a cell of the usual size.", "At a charge of −1, it has 6 O at 2.01 to 2.28 Å, where Ga had 6 O at 1.93 to 2.13 Å. At a charge of +2, with one unpaired electron and 60% of the atoms' spin on three O and one Zn, it has 6 O at 1.93 to 2.16 Å, where Ga had 6 O at 1.93 to 2.13 Å, and lies 0.3 Å off the site, and one O atom has moved 0.7 Å off its site, and two O have formed a bond of 1.53 Å. At a charge of 0 the defect has the localised hole. 32% of its orbital is on one Zn, with 52% in all on four O nearby. The Zn's 6 bonds to O, of 2.01 to 2.28 Å, change by between −0.13 and +0.04 Å.", "The following capture's numbers are only for information, and aren't settled, since the carrier is loosely trapped, and in GaN such a one's emission came out 0.8 eV too low. At a charge of 0 the defect can capture an electron from the conduction-band bottom, which frees 2.85 eV. The atoms then move, by 1.4 amu^½ Å in mass-weighted distance, and give 0.79 eV to phonons, so the emission peaks at 2.07 eV. Of that relaxation, 0.37 eV is the correction for the cell's size, mostly for the ions' polarisation beyond it. The motion and its forces are only those within the cell. By the forces that set off that motion, the phonons' mean energy is 68 meV, and so the Huang–Rhys factor is 12. That makes the band 0.54 eV wide at half its height in the cold, and 0.59 eV at 300 K. The two states' parabolas cross 1.4 eV up, which is the classical barrier to capture without light. Any error in HSE06's gap passes into these energies.", "This method gives each carrier all of its band edge's move from r²SCAN to HSE06, or none of it, though a carrier may really take a part. Carriers that several atoms near the defect share are given none, which may leave the calculated state too low at a charge of +2. Carriers in a wide orbital are given all of it, which raises the calculated state by 1.6 eV at a charge of +3, and may be too much. So the energy at a charge of +3 or +2 turns on that, and isn't settled. That leaves the list of stable charges and the level (+2/0) unsettled.", "The closed shell at a charge of +1 came out unstable beside a stable open one, from whose structure it wasn't started. So a lower form or spin of it may have been missed, and its energy and levels aren't settled. By this method a hole also traps itself in the perfect crystal, by 0.76 eV, so no more than the rest of its depth binds it to the defect.", "O₂ is taken as no richer than at 1000 K and 1 bar, and all else is at 0 K. With the Fermi level less than 0.34 eV below the conduction-band bottom its energy is below zero, so it would form until it had pushed the Fermi level back.", "Its structure at a charge of +1 isn't described here, and may differ by bonds that are broken or made. Only the nearest neighbours are listed, so longer bonds may be left out. HSE06 often makes so wide a gap too narrow, by a few tenths of an eV or, in the widest, by over 2 eV, so levels may lie further from one edge or both than is given, and one just inside the true gap may be missed. The edges' error also passes into the formation energies of charged states, and of those with a shallow or localised carrier.", "With two or more holes, this defect may have a lower structure than the search found, since two O atoms can then bond, and not every pair was tried. So the values that this is likeliest to change aren't given, and the others are for the structures that were found.", "The remaining notes are on the crystal's structure and ground state.", "The crystal lies 77 meV per atom above another structure of this formula, a measured one (COD 2004987) in space group C2/m."]}, "run_times": {"this_property": ["Our DFT code, r²SCAN single point (20 atoms, 75 k-points): 8 s on 4 vCPUs (AMD EPYC).", "Our DFT code, HSE06 single point with band energies (20 atoms, 36 k-points, bands at 4 k-points): 67 s on 16 vCPUs (AMD EPYC).", "Our DFT code, r²SCAN single point with band energies (20 atoms, 96 k-points, bands at 4 k-points): 11 s on 4 vCPUs (AMD EPYC).", "Our DFT code, r²SCAN DFPT Γ-point phonons, permittivity and Born charges with their ground state (20 atoms, 75 k-points, further k-points of its own for the field's response): 37 s on 16 vCPUs (AMD EPYC).", "pydefect, finite-size charge corrections, 26 runs: 2 to 3 s each on 4 vCPUs (AMD EPYC), summing to 62 s.", "Our DFT code, r²SCAN single point, 7 runs (80 atoms, 1 k-point): from 21 s (charged cell) to 47 s (spin-polarised) on 4 vCPUs (Intel Xeon), summing to 3.4 min.", "Our DFT code, r²SCAN single point with band energies (20 atoms, 96 k-points, bands at 14 k-points): 19 s on 4 vCPUs (Intel Xeon).", "Its runs, timed or not, include those on the perfect crystal, and any on an element, but not those behind its hull of competing phases."]}}